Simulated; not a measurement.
{"formula": "GdTl", "space_group": "P4/mmm", "property": "electric field gradients and quadrupole couplings", "method": {"name": "r²SCAN", "program": "dft", "known_error": "In our tests on 74 crystals, none a known magnet or with a U, 83 quadrupole couplings lay typically 10% from the measured ones, but small ones can be far off, and in four salts with nearly degenerate d orbitals Fe's Mössbauer splittings were mostly 1.6 to 3 times too large."}, "notes": ["The gradients are for atoms at rest. Vzz is the tensor's principal value of largest size. A coupling is the size of eQVzz/h, for the isotope's tabulated quadrupole moment Q (Stone, IAEA, INDC(NDS)-0833, 2021).", "Spin–orbit coupling is left out, which can move the gradients at and beside Gd and Tl. In our tests it moved some heavy elements' by next to nothing, and Bi's in Bi₂Se₃ by over half.", "The gradient at Gd is less sure than the known error says: in our tests on three metals, Gd's was 0.4 to 1.6 times the measured one.", "We haven't compared a gradient at Tl with measurement, so the known error doesn't cover it.", "The gradients are those of the magnetic state, whose order, uneven filling of the orbitals or slight distortion can give a site a gradient or an asymmetry that the structure's symmetry forbids. Where it makes a site's atoms differ, the largest is given. An NQR line leaves out the hyperfine field of that order, which would split it.", "The remaining notes are on the crystal's structure and ground state.", "r²SCAN can choose the wrong magnetic order in a metal."], "caution": "Some of these results are doubtful; see the notes after them.", "values": {"sites": {"Gd": {"Vzz_1e21_V_per_m2": 1.24, "asymmetry": 0.0, "Vzz_axis": "along c", "isotope": "155Gd", "quadrupole_coupling_size_MHz": 38.0, "highest_NQR_line_MHz": 19.0}, "Tl": {"Vzz_1e21_V_per_m2": -38.4, "asymmetry": 0.0}}}, "structure": {"cell": {"a": 3.482, "c": 4.523}, "sites": [["Gd", "1a", 0, 0, 0], ["Tl", "1d", 0.5, 0.5, 0.5]], "relaxed_in": "r²SCAN", "starting_structure": "a calculated one from the Materials Project"}, "ground_state": {"method": "r²SCAN", "program": "dft", "energy_above_hull_meV_per_atom": 0, "magnetic_order": "antiferromagnetic"}, "notes_on_the_results": {"notes": ["At Tl, a coarser mesh of k-points may change the gradient by up to a quarter, or by 0.04 × 10²¹ V/m² where it is small.", "The remaining notes are on the crystal's structure and ground state.", "The crystal's relaxation began in space group Pm-3m with 2 atoms in the primitive cell, and didn't keep that symmetry.", "Learned potentials relaxed some other structures of this formula and put them higher, and DFT didn't calculate them, so one may still be lower."]}, "run_times": {"this_property": ["r²SCAN single point with electric field gradients, 2 runs (4 atoms, spin-polarised): 21 s (3,468 k-points) and 55 s (9,216 k-points) on 16 vCPUs (AMD EPYC)."]}}